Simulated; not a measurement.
{"formula": "Ta4GaC2S", "space_group": "P-6m2", "property": "orbital make-up of the electronic states", "method": {"name": "r²SCAN, with Löwdin's projections of the states", "program": "our DFT code", "known_error": "In our tests on 61 crystals, our DFT code and VASP agreed within 0.05 eV on a centre and 1 point on a share nine times in ten, but another choice of orbitals often changes a share by 10 to 60% of itself, and typically moves a centre by 0.1 eV, or by 0.3 for an early metal's d and 0.7 for a metal's p."}, "notes": ["Our DFT code projects the states on free atoms' orbitals, made orthogonal by Löwdin's method, and our own script averages over energy, so counts and shares are approximate.", "A shell's centre is the mean energy of the middle 80% of its filled states, over all its element's atoms, and its marks are the means around their 10% and 90% points. Its count includes its share of the bonds, so a formally empty shell has one too.", "Energies are from the Fermi level, and states are counted down to −17 eV. A shell may have gaps between its marks, so its centre is a mean and needn't be a level. Weight in a distant band can pull a mark far out, and the centre too.", "Densities of states are of both spins, and are converged to about 5%, except beside narrow peaks and in dips. Those at the Fermi level are averaged over about 0.1 eV, so beside a steep edge they take in its tail.", "The rest of the states lies in shells that aren't named, such as most elements' outer s, or in no orbital, as between the atoms. Most metals' empty p shells aren't projected on, so their neighbours' counts and shares take in part of that weight.", "These states are calculated without spin–orbit coupling, which would split Ta 5d."], "values": {"filled_shells": {"Ta 5d": {"electrons_per_atom": 3.9, "centre_eV": -4.14, "lower_mark_eV": -9.7, "upper_mark_eV": -0.7}, "Ga 4s": {"electrons_per_atom": 1.2, "centre_eV": -6.86, "lower_mark_eV": -9.3, "upper_mark_eV": -4.0}, "Ga 4p": {"electrons_per_atom": 2.2, "centre_eV": -3.34, "lower_mark_eV": -7.8, "upper_mark_eV": -1.3}, "C 2p": {"electrons_per_atom": 3.3, "centre_eV": -5.57, "lower_mark_eV": -7.4, "upper_mark_eV": -4.0}, "S 3p": {"electrons_per_atom": 4.5, "centre_eV": -6.43, "lower_mark_eV": -8.6, "upper_mark_eV": -3.8}}, "states_at_the_fermi_level_per_eV_per_atom": 0.3, "mean_states_per_eV_per_atom_in_ranges_from_the_fermi_level": {"−1.5 to 0 eV": 0.3, "−0.3 to 0 eV": 0.33, "0 to 0.3 eV": 0.3, "0 to 1.5 eV": 0.5}, "shares_at_the_fermi_level_percent": {"Ta 5d": 77, "C 2p": 6, "Ga 4p": 6, "S 3p": 4, "Ga 4s": 2, "the rest": 6}, "states_at_the_fermi_level_per_eV_per_atom_of_its_element": {"Ta 5d": 0.45, "Ga 4s": 0.036, "Ga 4p": 0.13, "C 2p": 0.076, "S 3p": 0.09}}, "structure": {"cell": {"a": 3.211, "c": 12.442}, "sites": [["Ta", "2g", 0, 0, 0.3552], ["Ta", "2h", "1/3", "2/3", 0.1698], ["Ga", "1a", 0, 0, 0], ["C", "2i", "2/3", "1/3", 0.2615], ["S", "1d", "1/3", "2/3", 0.5]], "relaxed_in": "r²SCAN", "starting_structure": "a calculated one from the Open Quantum Materials Database"}, "ground_state": {"method": "r²SCAN", "program": "our DFT code", "energy_above_hull_meV_per_atom": 77, "magnetic_order": "none"}, "notes_on_the_results": {"notes": ["Within 1.5 eV of the Fermi level the density of states, per eV and atom and averaged over about 0.1 eV, is highest (0.65) at the upper end of that range. Within 1.5 eV of the Fermi level it is lowest (0.18) at the lower end of that range."]}, "run_times": {"this_property": ["Our DFT code, r²SCAN single point with density of states (8 atoms, 507 k-points, 3,456-point k-mesh for the density of states): 44 s on 4 vCPUs (AMD EPYC)."]}}